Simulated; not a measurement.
{"formula": "RbPO3", "space_group": "P2_1/c", "property": "electric field gradients and quadrupole couplings", "method": {"name": "r²SCAN", "program": "dft", "known_error": "In our tests on 74 crystals, 83 quadrupole couplings of various elements lay typically 10% from the measured ones, and within 25% four times in five, though small ones can be far off."}, "notes": ["The gradients are for atoms at rest. Vzz is the tensor's principal value of largest size. A coupling is the size of eQVzz/h, for the isotope's tabulated quadrupole moment Q (Stone, IAEA, INDC(NDS)-0833, 2021). A site's number counts its element's sites in the structure's order.", "The remaining notes are on the crystal's structure and ground state.", "The gap in r²SCAN is typically 20 to 30% too narrow, by our tests."], "structure": {"cell": {"a": 11.875, "b": 4.617, "c": 14.586, "beta": 116.24}, "sites": [["Rb", "4e", 0.0677, 0.2112, 0.3657], ["Rb", "4e", 0.3986, 0.7417, 0.0714], ["P", "4e", 0.2175, 0.1904, 0.1688], ["P", "4e", 0.3075, 0.6884, 0.309], ["O", "4e", 0.0897, 0.214, 0.1629], ["O", "4e", 0.2022, 0.7079, 0.3379], ["O", "4e", 0.2403, 0.2429, 0.5787], ["O", "4e", 0.274, 0.6315, 0.7047], ["O", "4e", 0.317, 0.1308, 0.7675], ["O", "4e", 0.437, 0.7416, 0.8865]], "relaxed_in": "r²SCAN", "starting_structure": "a calculated one from the Materials Project"}, "values": {"sites": {"Rb1": {"Vzz_1e21_V_per_m2": -2.96, "asymmetry": 0.42, "Vzz_axis": "at 28° to its shortest bond (to O)", "isotope": "87Rb", "quadrupole_coupling_size_MHz": 9.55, "highest_NQR_line_MHz": 4.91}, "Rb2": {"Vzz_1e21_V_per_m2": 3.99, "asymmetry": 0.23, "Vzz_axis": "towards a neighbouring O", "isotope": "87Rb", "quadrupole_coupling_size_MHz": 12.9, "highest_NQR_line_MHz": 6.5}, "P1": {"Vzz_1e21_V_per_m2": -8.75, "asymmetry": 0.49}, "P2": {"Vzz_1e21_V_per_m2": -8.24, "asymmetry": 0.53}, "O1": {"Vzz_1e21_V_per_m2": 7.59, "asymmetry": 0.16, "isotope": "17O", "quadrupole_coupling_size_MHz": 4.7, "highest_NQR_line_MHz": 1.4}, "O2": {"Vzz_1e21_V_per_m2": 7.52, "asymmetry": 0.15, "isotope": "17O", "quadrupole_coupling_size_MHz": 4.66, "highest_NQR_line_MHz": 1.39}, "O3": {"Vzz_1e21_V_per_m2": 7.81, "asymmetry": 0.19, "isotope": "17O", "quadrupole_coupling_size_MHz": 4.83, "highest_NQR_line_MHz": 1.44}, "O4": {"Vzz_1e21_V_per_m2": 12.9, "asymmetry": 0.45, "isotope": "17O", "quadrupole_coupling_size_MHz": 8.01, "highest_NQR_line_MHz": 2.32}, "O5": {"Vzz_1e21_V_per_m2": 12.8, "asymmetry": 0.49, "isotope": "17O", "quadrupole_coupling_size_MHz": 7.91, "highest_NQR_line_MHz": 2.28}, "O6": {"Vzz_1e21_V_per_m2": 7.65, "asymmetry": 0.19, "isotope": "17O", "quadrupole_coupling_size_MHz": 4.74, "highest_NQR_line_MHz": 1.41}}}, "ground_state": {"method": "r²SCAN", "program": "dft", "energy_above_hull_meV_per_atom": 0, "magnetic_order": "none"}, "run_times": {"this_property": ["r²SCAN single point with electric field gradients (40 atoms, 60 k-points): 18 s on 16 vCPUs (AMD EPYC)."]}}